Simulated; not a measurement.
{"formula": "Sc3Ag", "space_group": "Imma", "property": "orbital make-up of the electronic states", "method": {"name": "r²SCAN, with Löwdin's projections of the states", "program": "our DFT code", "known_error": "In our tests on 61 crystals, our DFT code and VASP agreed within 0.05 eV on a centre and 1 point on a share nine times in ten, but another choice of orbitals often changes a share by 10 to 60% of itself, and typically moves a centre by 0.1 eV, or by 0.3 for an early metal's d and 0.7 for a metal's p."}, "notes": ["Our DFT code projects the states on free atoms' orbitals, made orthogonal by Löwdin's method, and our own script averages over energy, so counts and shares are approximate.", "A shell's centre is the mean energy of the middle 80% of its filled states, over all its element's atoms, and its marks are the means around their 10% and 90% points. Its count includes its share of the bonds, so a formally empty shell has one too.", "Energies are from the Fermi level, and states are counted down to −12 eV, or −17 for Sc 3d. A shell may have gaps between its marks, so its centre is a mean and needn't be a level. Weight in a distant band can pull a mark far out, and the centre too.", "Densities of states are of both spins, and are converged to about 5%, except beside narrow peaks and in dips. Those at the Fermi level are averaged over about 0.1 eV, so beside a steep edge they take in its tail.", "The rest of the states lies in shells that aren't named, such as most elements' outer s, or in no orbital, as between the atoms. Most metals' empty p shells aren't projected on, so their neighbours' counts and shares take in part of that weight.", "The d shell of Sc is wide enough to take in part of the neighbours' states, so its weight in the filled states and at the Fermi level can be too high."], "structure": {"cell": {"a": 6.316, "b": 8.822, "c": 6.387}, "sites": [["Sc", "4e", 0, 0.25, 0.0884], ["Sc", "8g", 0.25, 0.5481, 0.25], ["Ag", "4e", 0, 0.25, 0.5036]], "relaxed_in": "r²SCAN", "starting_structure": "a calculated one from the Alexandria database"}, "values": {"filled_shells": {"Sc 3d": {"electrons_per_atom": 1.9, "centre_eV": -1.07, "lower_mark_eV": -3.5, "upper_mark_eV": -0.2}, "Ag 4d": {"electrons_per_atom": 9.7, "centre_eV": -5.29, "lower_mark_eV": -5.5, "upper_mark_eV": -5.1}}, "states_at_the_fermi_level_per_eV_per_atom": 0.35, "mean_states_per_eV_per_atom_in_ranges_from_the_fermi_level": {"−1.5 to 0 eV": 0.91, "−0.3 to 0 eV": 0.86, "0 to 0.3 eV": 0.34, "0 to 1.5 eV": 1.4}, "shares_at_the_fermi_level_percent": {"Sc 3d": 76, "Ag 4d": 2, "the rest": 22}, "states_at_the_fermi_level_per_eV_per_atom_of_its_element": {"Sc 3d": 0.35, "Ag 4d": 0.027}}, "ground_state": {"method": "r²SCAN", "program": "our DFT code", "energy_above_hull_meV_per_atom": 16, "magnetic_order": "none"}, "notes_on_the_results": {"notes": ["Within 1.5 eV of the Fermi level the density of states, per eV and atom and averaged over about 0.1 eV, is highest (2.05) at +0.65 eV. Within 1.5 eV of the Fermi level it is lowest (0.28) at +0.10 eV."]}, "run_times": {"this_property": ["Our DFT code, r²SCAN single point with density of states (8 atoms, 8×8×8 k-mesh, 15×15×15 k-mesh for the density of states): 29 s on 16 vCPUs (AMD EPYC)."]}}